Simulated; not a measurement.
{"formula": "LiScNiSn", "space_group": "F-43m", "property": "refractive index and optical absorption", "method": {"name": "r²SCAN by independent particles, moved to HSE06's gap, without excitons, local fields, phonons or spin–orbit coupling", "program": "dft", "known_error": "In our tests on 54 crystals with direct gaps over 1.2 eV, it missed the refractive index measured below the gap by 3% on average, while Abbe numbers were about a quarter too high, and absorption near the edge was often only half the measured."}, "notes": ["The onsets share the error of HSE06's gap. In our tests on eight compounds of Cr, Fe, Co or Ni without moments, HSE06's gap was always wider than the measured one, by 0.5 to 2.3 eV, about as much as it lay above plain r²SCAN's.", "Coordinates of k are in the reciprocal axes of the conventional cell.", "The remaining notes are on the crystal's structure and ground state.", "In an intermetallic compound, boride, carbide or silicide of a transition metal, the gap in r²SCAN can be too wide as well as too narrow."], "caution": "Some of these results are doubtful; see the notes after them.", "values": {"refractive_index_at_long_wavelengths": 4.44, "electronic_permittivity": 19.7, "refractive_index_at_589_nm": 4.87, "abbe_number": null, "onset_of_direct_absorption_at_1_per_μm_eV": 1.13, "onset_above_band_gap_eV": 0.52, "onset_of_direct_absorption_at_10_per_μm_eV": 1.17, "direct_absorption_at_589_nm_per_μm": 41, "efficiency_of_an_ideal_solar_cell_0.5_μm_thick_by_direct_absorption_percent": 13.1}, "structure": {"cell": {"a": 6.289}, "sites": [["Li", "4a", 0, 0, 0], ["Sc", "4c", 0.25, 0.25, 0.25], ["Ni", "4b", 0.5, 0.5, 0.5], ["Sn", "4d", 0.75, 0.75, 0.75]], "relaxed_in": "r²SCAN", "starting_structure": "a calculated one from the Open Quantum Materials Database"}, "ground_state": {"method": "r²SCAN", "program": "dft", "energy_above_hull_meV_per_atom": 0, "magnetic_order": "none"}, "notes_on_the_results": {"notes": ["Every transition is moved up by 0.13 eV, which makes the least direct gap 1.13 eV, as in HSE06. The band gap in HSE06 is 0.61 eV, and without phonons nothing is absorbed between the two.", "The transition across r²SCAN's least direct gap, at a point near k = (0.28, 0.26, 0), is allowed: its Kane energy 2|p|²/m is 1.68 eV, as a mean over polarisations.", "Up to 8 eV, the mean ε₂, smoothed by 0.1 eV, has 5 peaks, of which the lowest in energy and the most prominent are 17 at 1.4 eV, 22 at 2.3 eV, 23 at 4.2 eV and 7.9 at 6.7 eV.", "Light of 589 nm lies above the direct gap, so the index there is the real part of a complex one, which we haven't tested and which can change fast with the wavelength. The index doesn't rise from 656 nm to 486, where it is 4.75 and 3.99, so it has no Abbe number.", "Sunlight (AM1.5G) offers 62.0 mA/cm² above the band gap of 0.61 eV, of which a film 500 nm thick on a mirror, with no reflection at its front, absorbs 43.3 by direct transitions. With only the radiative loss of a perfect absorber with that gap, a film's efficiency would be 13.1%. With so indirect a gap a real film also absorbs with a phonon's help, as silicon does, and could be far more efficient."]}, "run_times": {"this_property": ["HSE06 single point with band energies (4 atoms, 6×6×6 k-mesh, bands at 3 k-points): 9 s on 16 vCPUs (Intel Xeon).", "r²SCAN single point with independent-particle optics (4 atoms, 8×8×8 k-mesh, 47 bands, k·p interpolation between the k-points): 12 s on 4 vCPUs (AMD EPYC).", "r²SCAN single point with independent-particle optics (4 atoms, 8×8×8 k-mesh, 1 k-point for the optics, 17 empty bands): 4 s on 4 vCPUs (AMD EPYC).", "Together these used 3.5 vCPU-minutes."]}}